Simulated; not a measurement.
{"formula": "C10H9ClCuN2O5", "space_group": "C2/m", "property": "effective masses", "method": {"name": "r²SCAN+rVV10 without spin–orbit coupling or phonons, as the bare bands' conductivity masses, averaged over each edge's carriers at 300 K", "program": "The DFT code and BoltzTraP2 26.3.1"}, "notes": ["A carrier's mass is the harmonic mean over directions.", "The distance to the next band is the least at one k-point, among the states within 0.1 eV of the edge.", "A density-of-states mass is that of one band with both spins which would hold as many carriers.", "The moments are held in their order, which a real crystal may have lost at 300 K. Another order, even of nearly the same energy, can halve or double a heavy mass.", "Values are capped at 50 mₑ. A heavier mass is only rough, and the interpolation's noise can make it far too light.", "Coordinates of k are in the reciprocal axes of the conventional cell.", "The remaining notes are on the crystal's structure and ground state.", "Without a U, the gap in r²SCAN+rVV10 of a compound with moments on an open d shell can be several times too narrow.", "r²SCAN+rVV10 can choose the wrong magnetic order, or give one to a crystal that really has none."], "caution": "Some of these results are doubtful; see the notes after them.", "structure": {"cell": {"a": 13.091, "b": 15.074, "c": 6.113, "beta": 112.77}, "sites": [["N", "8j", 0.0543, 0.1938, 0.2279], ["H", "4i", 0.1197, 0, 0.3333], ["H", "8j", 0.0544, 0.4158, 0.1791], ["H", "8j", 0.1214, 0.1195, 0.5333], ["H", "8j", 0.161, 0.4016, 0.614], ["H", "8j", 0.1936, 0.2501, 0.7956], ["Cu", "4g", 0, 0.095, 0], ["C", "8j", 0.033, 0.2752, 0.1281], ["C", "8j", 0.071, 0.3514, 0.2626], ["C", "8j", 0.1094, 0.1861, 0.4618], ["C", "8j", 0.1305, 0.3433, 0.5052], ["C", "8j", 0.1488, 0.2595, 0.6068], ["O", "4i", 0.0426, 0, 0.2278], ["O", "4i", 0.2455, 0, 0.6841], ["O", "4i", 0.3688, 0, 0.0871], ["O", "8j", 0.1997, 0.0789, 0.9698], ["Cl", "4i", 0.253, 0, 0.9275]], "relaxed_in": "r²SCAN+rVV10", "starting_structure": "a measured one from the Crystallography Open Database"}, "values": {"electron_mass_mₑ": "over 50", "electron_masses_by_direction_mₑ": {"at 10° from the normal to the ab plane": "over 50", "along b": "over 50", "at 10° from a": "over 50"}, "electron_density_of_states_mass_mₑ": 12, "effective_density_of_conduction_states_at_300_K_per_cm3": 1e+21, "conduction_bottom_at": "zone-boundary point k = (1, 0, −0.5)", "distance_to_the_next_conduction_band_of_its_spin_eV": 0.04, "distance_to_the_conduction_bottom_of_the_other_spin_eV": 0.06, "hole_mass_mₑ": "over 50", "hole_masses_by_direction_mₑ": {"at 9° from c": "over 50", "along b": "over 50", "at 9° from the normal to the bc plane": "over 50"}, "hole_density_of_states_mass_mₑ": 12, "effective_density_of_valence_states_at_300_K_per_cm3": 1e+21, "valence_top_at": "Γ", "distance_to_the_next_valence_band_of_its_spin_eV": 0.22, "distance_to_the_valence_top_of_the_other_spin_eV": 0.82}, "ground_state": {"method": "r²SCAN+rVV10", "program": "dft", "energy_above_hull_meV_per_atom": 511, "magnetic_order": "ferromagnetic", "kind_of_order_is_decided_in_this_method": false}, "notes_on_the_results": {"notes": ["Electrons, whose edge lies at the zone-boundary point k = (1, 0, −0.5): 67 mₑ at 10° from the normal to the ab plane, 150 along b and 360 at 10° from a, with a harmonic mean of 120. Their density-of-states mass, that of one band with both spins which would hold as many carriers as all their valleys do, is 11.9 mₑ. At the edge's own wavevector, the next band of its spin lies 0.12 eV higher. Among the states within 0.1 eV of the edge, that vertical distance falls to about 0.04 eV. The other spin's edge lies about 0.06 eV higher.", "Holes, whose edge lies at Γ: 86 mₑ at 9° from c, 93 along b and 710 at 9° from the normal to the bc plane, with a harmonic mean of 130. Their density-of-states mass, that of one band with both spins which would hold as many carriers as all their valleys do, is 12.0 mₑ. At the edge's own wavevector, the next band of its spin lies 0.23 eV lower. Among the states within 0.1 eV of the edge, that vertical distance falls to about 0.22 eV. The other spin's edge lies about 0.82 eV lower.", "The gap of these bands, 1.82 eV, is well under HSE06's, 3.44, but HSE06 can overstate the gaps of such compounds, so either may be the nearer.", "The remaining notes are on the crystal's structure and ground state.", "Its volume ends 6% smaller than in the measured structure from which it began. The calculation leaves out thermal and zero-point expansion.", "The magnetic order is undecided, since the lowest states are too close to rank with confidence."], "on_the_method": {"known_error": "We have no test on magnets or on crystals of molecules or on bands as narrow as its electrons' and holes', whose masses depend strongly on the functional, and whose real carriers often hop as small polarons."}}, "run_times": {"this_property": ["r²SCAN+rVV10 single point with band energies, 5 runs (56 atoms, 90 k-points, spin-polarised): from 21 s (bands at 1 k-point) to 6.4 min (bands at 320 k-points) on 16 vCPUs, summing to 15 min.", "BoltzTraP2, band interpolation and Boltzmann transport (56 atoms, 8 bands, 125 irreducible k-points): 4 s on 4 vCPUs (AMD EPYC).", "Together these used 3.9 vCPU-hours."]}}